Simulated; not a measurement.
{"formula": "Ba4Ge3S9Cl2", "space_group": "P6_3", "property": "refractive index and optical absorption", "method": {"name": "r²SCAN+rVV10 by independent particles, moved to HSE06's gap, without excitons, local fields, phonons or spin–orbit coupling", "program": "dft", "known_error": "In our tests on 54 crystals with direct gaps over 1.2 eV, it missed the refractive index measured below the gap by 3% on average, while Abbe numbers were about a quarter too high, and absorption near the edge was often only half the measured."}, "notes": ["The onsets share the error of HSE06's gap. In our tests on 150 semiconductors to which it gave 1 to 4 eV, HSE06 missed the measured gap by 0.3 eV on average, and was up to about 1 eV too narrow in ionic ones.", "The remaining notes are on the crystal's structure and ground state.", "The gap in r²SCAN+rVV10 is typically 20 to 30% too narrow, by our tests."], "structure": {"cell": {"a": 9.787, "c": 12.058}, "sites": [["Ba", "2b", "1/3", "2/3", 0], ["Ba", "6c", 0.076, 0.3294, 0.6836], ["Ge", "6c", 0.1154, 0.4459, 0.3524], ["S", "6c", 0.0707, 0.7535, 0.9393], ["S", "6c", 0.0863, 0.4241, 0.1738], ["S", "6c", 0.1147, 0.6635, 0.4164], ["Cl", "2a", 0, 0, 0.2196], ["Cl", "2b", "1/3", "2/3", 0.7411]], "relaxed_in": "r²SCAN+rVV10", "starting_structure": "a measured one from the Crystallography Open Database"}, "values": {"refractive_index_at_long_wavelengths": 2.13, "electronic_permittivity": 4.53, "refractive_index_at_589_nm": 2.21, "refractive_index_at_589_nm_by_polarisation": {"across c": 2.2, "along c": 2.22}, "birefringence_at_long_wavelengths": 0.012, "birefringence_at_589_nm": 0.011, "abbe_number": 19, "onset_of_direct_absorption_at_1_per_μm_eV": 3.86, "onset_above_band_gap_eV": 0.08, "onset_of_direct_absorption_at_10_per_μm_eV": 4.16, "direct_absorption_at_589_nm_per_μm": 0, "efficiency_of_an_ideal_solar_cell_0.5_μm_thick_by_direct_absorption_percent": 0.2}, "ground_state": {"method": "r²SCAN+rVV10", "program": "dft", "energy_above_hull_meV_per_atom": 0, "magnetic_order": "none"}, "notes_on_the_results": {"notes": ["Every transition is moved up by 0.73 eV, which makes the least direct gap 3.82 eV, as in HSE06. The band gap in HSE06 is 3.78 eV, and without phonons nothing is absorbed between the two.", "The transition across r²SCAN+rVV10's least direct gap, at Γ, is weak: its Kane energy 2|p|²/m is 0.30 eV, as a mean over polarisations (0.00 across c and 0.91 along c). The first transition at that point whose mean Kane energy is 1 eV or more lies 0.04 eV higher.", "The polarisations' onsets lie close together: their spread, from where one reaches 1 per μm to where all do, is 0.03 eV.", "Up to 11 eV, the mean ε₂, smoothed by 0.1 eV, has peaks of 2.8 at 4.9 eV and 7.9 at 7.1 eV."]}, "run_times": {"this_property": ["HSE06 single point with band energies (36 atoms, 2×2×2 k-mesh, bands at 2 k-points): 54 s on 32 vCPUs (AMD EPYC).", "r²SCAN+rVV10 single point with independent-particle optics, 2 runs (36 atoms, 3×3×3 k-mesh): 32 s (1 k-point for the optics, 116 empty bands) and 12 min (217 empty bands, k·p interpolation between the k-points) on 16 vCPUs (AMD EPYC).", "Together these used 3.7 vCPU-hours."]}}